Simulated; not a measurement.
{"formula": "BPI3Br3", "space_group": "Pnma", "property": "relaxed structure and formation energy", "method": {"name": "r²SCAN+rVV10", "program": "dft", "known_error": "On crystals of molecules or chains in our tests, it missed measured formation enthalpies by 0.07 eV per atom and volumes by 3% on average. Its competing phases and elements may have used any of our builds. Put on one zero, their energies agreed within 0.13 meV per atom in nine of ten, but about one magnetic run in fifty ended in another state."}, "notes": ["The values with spin–orbit coupling rest on a further run, with no atom moved. All the others leave it out.", "The hull is built from a list of measured and predicted phases of these elements, in the same method. Most of those were relaxed by a learned potential and then loosely by DFT, which in a few left the potential's cell as it was.", "The cohesive energy is relative to free atoms, and not to free molecules.", "A label such as I1 counts that element's sites, in the structure's order.", "In a crystal of molecules, the gap in r²SCAN+rVV10 was typically 35 to 45% narrower than by G₀W₀ in our tests."], "values": {"formation_energy_eV_per_atom": -0.353, "energy_above_hull_meV_per_atom": 0, "cohesive_energy_eV_per_atom": 2.68, "band_gap_eV": 2.07, "gap_is_direct": false, "least_direct_gap_eV": 2.09, "density_g_per_cm3": 4.14, "volume_Å3_per_atom": 33.19, "magnetic_order": "none", "formation_energy_with_spin_orbit_eV_per_atom": -0.349, "band_gap_with_spin_orbit_eV": 1.98, "least_direct_gap_with_spin_orbit_eV": 1.98, "dimensions_of_bonding": 0, "is_polar": false, "nearest_neighbours_Å": {"B–Br": 1.99, "B–P": 2.01, "P–I": 2.41}, "neighbours": {"B": "3 Br (2 at 1.99 and 1 at 2.00 Å) and 1 P at 2.01 Å", "P": "1 B at 2.01 Å and 3 I at 2.41 Å", "I1": "1 P at 2.41 Å", "I2": "1 P at 2.41 Å", "Br1": "1 B at 2.00 Å", "Br2": "1 B at 1.99 Å"}, "lowest_mixture_of_other_formulas": [{"formula": "PI5", "space_group": "Pbcm", "share_of_atoms": 0.45, "formation_energy_eV_per_atom": -0.065, "structure_is_by_analogy": true}, {"formula": "BBr3", "space_group": "P6_3/m", "share_of_atoms": 0.3, "formation_energy_eV_per_atom": -0.555, "structure_is_from": "the Materials Project"}, {"formula": "BPBr6", "space_group": "Pnma", "share_of_atoms": 0.2, "formation_energy_eV_per_atom": -0.516, "structure_is_from": "the Materials Project"}, {"formula": "BP", "space_group": "F-43m", "share_of_atoms": 0.05, "formation_energy_eV_per_atom": -0.495, "structure_is_from": "the Materials Project"}], "energy_above_that_mixture_meV_per_atom": -29}, "structure": {"cell": {"a": 12.673, "b": 11.398, "c": 7.353}, "sites": [["B", "4c", 0.101, 0.25, 0.2447], ["P", "4c", 0.1396, 0.25, 0.5104], ["I", "4c", 0.4843, 0.25, 0.8009], ["I", "8d", 0.2417, 0.0788, 0.5893], ["Br", "4c", 0.2386, 0.25, 0.1126], ["Br", "8d", 0.0186, 0.1031, 0.2087]], "relaxed_in": "r²SCAN+rVV10", "before_relaxation": {"source": "a measured one from the Crystallography Open Database", "space_group": "Pnma", "cell": {"a": 12.761, "b": 11.427, "c": 7.373}, "sites": [["B", "4c", 0.1019, 0.25, 0.2443], ["P", "4c", 0.14, 0.25, 0.5083], ["I", "4c", 0.487, 0.25, 0.8054], ["I", "8d", 0.2405, 0.0811, 0.588], ["Br", "4c", 0.2391, 0.25, 0.1138], ["Br", "8d", 0.0209, 0.1035, 0.2062]]}}, "measured": ["Measured at an unlisted temperature: a = 12.761 Å, b = 11.427 Å and c = 7.373 Å (Zeitschrift für anorganische und allgemeine Chemie, 2000; COD 1511463). The relaxed volume is 1.2% smaller. In the measured cell, the relaxed fractional coordinates put every atom within 0.05 Å of its measured place."], "notes_on_the_results": {"notes": ["DFT reaches this structure both by itself and after a learned potential has taken the relaxation's first steps. No distortion of lower symmetry was looked for, except any that an order of spins or orbitals brings, so the crystal may be unstable against one.", "The strongest bonds, judged by their lengths, form separate BPI₃Br₃ groups, and the shortest contact between those is I–Br at 3.76 Å.", "The formation energy is relative to α-rhombohedral B, black P (measured enthalpies usually start from red P or else from white P, which lies higher), solid I₂ and solid Br₂.", "The relaxed crystal is itself among the listed phases, one from the Materials Project, and the Materials Project or the COD lists a sample in its space group.", "No moments survive from a start with parallel spins.", "The band gap is indirect, from a point near k = (0.39, 0, 0) to Γ. At their nearest, the two edges' k-points lie 0.19 Å⁻¹ apart. The least direct gap lies at Γ. Here k is in the reciprocal axes of the conventional cell."]}, "run_times": {"relaxation_and_ground_state": ["The learned potential PET-MAD, first guess at the structure, which DFT may not use (32 atoms): 17 s on 4 vCPUs (AMD EPYC).", "r²SCAN+rVV10 single point, 2 runs (32 atoms, 12 k-points, spin-polarised): 26 to 27 s each on 16 vCPUs (Intel Xeon).", "r²SCAN+rVV10 single point (32 atoms, 8 k-points): 25 s on 4 vCPUs (Intel Xeon).", "r²SCAN+rVV10 relaxation, 4 runs (32 atoms): from 20 s (8 k-points, 5 steps) to 34 s (12 k-points, 9 steps) on 16 vCPUs (Intel Xeon), summing to 1.7 min.", "r²SCAN+rVV10 single point with band energies, 3 runs (32 atoms, 12 k-points): from 15 s (bands at 8 k-points) to 54 s (bands at 47 k-points) on 16 vCPUs (Intel Xeon), summing to 98 s.", "r²SCAN+rVV10+SOC single point with band energies (32 atoms, 8 k-points, bands at 14 k-points): 40 s on 16 vCPUs (Intel Xeon).", "Together these used 81 vCPU-minutes."]}}